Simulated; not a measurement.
{"formula": "Ag2AuAl", "space_group": "I4/mmm", "property": "optical response and colour of a metal", "method": {"name": "r²SCAN", "program": "dft", "known_error": "In our tests on 21 metals, its reflectance near 633 nm missed the measured one by 4 percentage points in the median, but by 19 to 28 in copper, TiN and AuAl₂, and in an earlier test by 38 in VN."}, "notes": ["The spectrum is that of independent particles, without local fields or spin–orbit coupling. The free electrons' damping isn't calculated, but taken as 0.1 eV. The transitions between bands are smeared by 0.1 eV, and their lifetimes, which would smooth peaks and dips, are left out.", "A reflectance is a flat surface's at normal incidence, and the colour is that of its mirror reflection in daylight. They and ε are means over polarisations. The film is free-standing and has that mean ε, and the sunlight is AM1.5G. The sphere is far smaller than the wavelength, and a value for a range is a mean over photon energy.", "r²SCAN puts the filled d bands of Ag and Au too high, so any transitions from them begin too low, in a true metal by some tenths of an eV.", "The lowest plasmon is taken as the first energy at which ε₁ rises through zero with an ε₂ under 2, or under 5 if that zero is sharp."], "values": {"unscreened_plasma_energy_of_free_electrons_eV": 7.44, "least_unscreened_plasma_energy_over_polarisations_eV": 6.12, "polarisation_of_plasmon_and_onset": "across c", "lowest_plasmon_eV": null, "interband_onset_eV": null, "reflectance_percent": {"450 nm": 74, "550 nm": 71, "633 nm": 73, "650 nm": 74}, "permittivity_at_633_nm": {"ε1": -15, "ε2": 15}, "interband_ε2": {"0.5 eV": 51, "0.75 eV": 26, "1 eV": 42, "1.25 eV": 36, "1.5 eV": 18, "2 eV": 14, "3 eV": 4.8, "5 eV": 4.2}, "plasmonic_quality_−ε1/ε2_at_633_nm": 1.0, "colour_CIELAB": {"L*": 88, "a*": 1, "b*": -1, "C*": 2}, "sunlight_absorbed_by_an_opaque_piece_percent": 22, "daylight_through_a_10_nm_film_percent": 26, "width_of_hyperbolic_range_eV": 0.0, "absorption_of_a_small_sphere_in_water_um2_per_um3": {"400 to 700 nm": 17, "700 to 1350 nm": 2.4}, "mean_interband_ε2_from_800_to_2500_nm": 33}, "structure": {"cell": {"a": 3.912, "c": 8.692}, "sites": [["Ag", "4d", 0, 0.5, 0.25], ["Au", "2a", 0, 0, 0], ["Al", "2b", 0, 0, 0.5]], "relaxed_in": "r²SCAN", "starting_structure": "a calculated one from the Alexandria database"}, "ground_state": {"method": "r²SCAN", "program": "dft", "energy_above_hull_meV_per_atom": 70, "magnetic_order": "none"}, "notes_on_the_results": {"notes": ["The free electrons' plasma energy is 7.44 eV (8.0 across c and 6.1 along c). The plasmon is given for light polarised across c, where the crystal conducts best. That polarisation's ε₁ first rises through zero at 6.95 eV, but with an ε₂ of 3.2 that is too damped to count as a plasmon. With such a loss a zero counts only if its width is under a fifth of its energy, and this one's width is more than that energy. That polarisation has no plasmon up to 22 eV.", "Up to 8 eV, the mean ε₂ of the transitions between bands has a local peak of 45 at 1.1 eV. For light polarised across c, the ε₂ of the transitions between bands is already over 1 at 0.3 eV, the lowest energy that is looked at, so no onset is given.", "At 633 nm, depending on the polarisation, it reflects 74% across c and 71% along c, a contrast of 2 points by the unrounded values.", "Between 0.5 and 5 eV, a small sphere of it in water absorbs with its most prominent peak at 3.96 eV, where its cross-section for each volume is 89 μm² per μm³ and ε is −2.7 + 3.8i for the polarisation that absorbs most. By 5 eV that cross-section has risen further, to 108. The sphere's plasmon needs ε₁ near −3.5 and a small ε₂.", "From 6.96 eV to 7.52 eV, ε₁ is negative for one polarisation and positive for another, and that is the widest of several such stretches. But to count as hyperbolic it has to be larger in size than ε₂ in both, and no such range is 0.05 eV wide. Within that stretch it comes nearest at 7.24 eV, where ε is 0.12 + 3.2i across c and −0.18 + 2.8i along c."]}, "run_times": {"this_property": ["r²SCAN single point with independent-particle optics (4 atoms, 864 k-points, 52 bands, k·p interpolation between the k-points): 33 s on 4 vCPUs (Intel Xeon)."]}}